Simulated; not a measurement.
{"formula": "Y5Zn", "space_group": "C2/m", "property": "magnetic moments under pressure", "method": {"name": "r²SCAN, from cells of slightly less and more volume with the shape and atoms relaxed, at 0 K", "program": "dft", "known_error": "In our tests of r²SCAN on three strongly magnetic metals, the net moment's fall with pressure was within 12% of the measured one in two of them, but three times too small in YFe₂, and in 29 crystals whose d ln m/d ln V was 1 or more, another meta-GGA found no magnetic order in half, and typically differed by a factor of two in the rest."}, "notes": ["The remaining notes are on the crystal's structure and ground state.", "r²SCAN can give a metal moments that are too large, or that the real one lacks, and can choose the wrong order."], "values": {"log_moment_slope_with_log_volume": 1.9, "hydrostatic_bulk_modulus_GPa": 42.6}, "structure": {"cell": {"a": 12.411, "b": 3.67, "c": 8.606, "beta": 113.31}, "sites": [["Y", "2a", 0, 0, 0], ["Y", "4i", 0.3315, 0, 0.2075], ["Y", "4i", 0.3635, 0, 0.6334], ["Zn", "2c", 0, 0, 0.5]], "relaxed_in": "r²SCAN", "starting_structure": "a calculated one from the Alexandria database"}, "ground_state": {"method": "r²SCAN", "program": "dft", "energy_above_hull_meV_per_atom": 53, "magnetic_order": "antiferromagnetic"}, "notes_on_the_results": {"notes": ["With 2% less and more volume (steps of 0.02 in ln V), and the shape and atoms relaxed, in the same magnetic order, the pressure changes by +0.88 and −0.83 GPa, which is a bulk modulus of 42.6 GPa. Each 1% of volume changes a by 0.35%, b by 0.25% and c by 0.40%, and the angles too.", "The integral of the spin density's size, which is 0.30 μB per atom, changes by −4.09% when squeezed and by +3.51% when stretched, so d ln m/d ln V is 1.90."]}, "run_times": {"this_property": ["r²SCAN relaxation in a fixed cell, 9 runs (12 atoms, 300 k-points, spin-polarised): from 85 s (1 step) to 2.5 min (3 steps) on 16 vCPUs (Intel Xeon), summing to 16 min."]}}